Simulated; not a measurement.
{"formula": "BaBr2", "space_group": "Pnma", "property": "the gap in a hybrid whose share of exact exchange follows the crystal's screening", "method": {"name": "a dielectric-dependent hybrid, starting from the crystal as relaxed in r²SCAN+rVV10", "program": "dft", "run_in": "DD-r²SCANH with spin–orbit coupling", "in_general": "DD-r²SCANH is r²SCAN with a share 1/ε∞ of exact exchange at every range. Elements beyond Ni bring spin–orbit coupling, except beside some lanthanides. Zero-point motion, narrowing wide gaps by up to 1 eV, is omitted. Allowing for both, over 39 solids (Riemelmoser et al., 2026, Nat. Commun. 17, 8323) its mean error was 0.1 eV for gaps under 4.5 eV and 0.4 above. HSE06 rivals it only below 2 eV. The DFT code gives the permittivity and the levels, and our own scripts find the band edges among them.", "caveats": ["This hybrid has no fitted number, but its authors chose r²SCAN as its base by agreement with measured band gaps, and this crystal may have been among those compared."]}, "values": {"band_gap_by_DD-r²SCANH_in_eV": 6.42, "excess_of_the_least_direct_gap_over_the_band_gap_by_DD-r²SCANH_in_eV": 0, "electronic_permittivity_by_r²SCAN": 3.49}, "structure": {"cell": {"a": 8.232, "b": 4.932, "c": 9.921}, "sites": [["Ba", "4c", 0.2487, 0.25, 0.1199], ["Br", "4c", 0.0292, 0.25, 0.8294], ["Br", "4c", 0.1438, 0.25, 0.4312]], "relaxed_in": "r²SCAN+rVV10", "starting_structure": "a measured one from the Crystallography Open Database"}, "notes_on_the_results": {"notes": ["The DFT code calculated the crystal as relaxed in r²SCAN+rVV10, with no atom moved, in the dielectric-dependent hybrid DD-r²SCANH, which here is r²SCAN with 28.7% exact exchange at every range.", "That share is the inverse of the electronic permittivity, which by perturbation theory in r²SCAN is 3.49, the mean of the principal values 3.46, 3.49 and 3.51.", "Band gap in DD-r²SCANH, with spin–orbit coupling: 6.42 eV, direct, at Γ. Without the coupling the band gap is 6.60 eV. The change that the coupling makes was found on a coarser k-mesh."]}, "run_times": {"this_calculation": ["r²SCAN DFPT permittivity and Born charges with their ground state (12 atoms, 24 k-points, 96-point k-mesh for the field's response in a reduced basis): 1.8 min on 16 vCPUs (Intel Xeon).", "r²SCAN-based global hybrid single point with band energies, 2 runs (12 atoms, bands at 5 k-points): 74 s (8 k-points) and 84 s (16 k-points) on 16 vCPUs.", "r²SCAN+SOC single point with band energies (12 atoms, 16 k-points, with a search for the band edges over many further k-points): 3.6 min on 16 vCPUs (AMD EPYC).", "r²SCAN-based global hybrid+SOC single point (12 atoms, 8 k-points): 1.8 min on 16 vCPUs (AMD EPYC).", "Together these used 2.6 vCPU-hours."]}}